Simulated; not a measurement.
{"formula": "W7Cr", "space_group": "R-3m", "property": "orbital make-up of the electronic states", "method": {"name": "r²SCAN, with Löwdin's projections of the states", "program": "our DFT code", "known_error": "In our tests on 61 crystals, our DFT code and VASP agreed within 0.05 eV on a centre and 1 point on a share nine times in ten, but another choice of orbitals often changes a share by 10 to 60% of itself, and typically moves a centre by 0.1 eV, or by 0.3 for an early metal's d and 0.7 for a metal's p."}, "notes": ["Our DFT code projects the states on free atoms' orbitals, made orthogonal by Löwdin's method, and our own script averages over energy, so counts and shares are approximate.", "A shell's centre is the mean energy of the middle 80% of its filled states, over all its element's atoms, and its marks are the means around their 10% and 90% points. Its count includes its share of the bonds, so a formally empty shell has one too.", "Energies are from the Fermi level, and states are counted down to −17 eV. A shell may have gaps between its marks, so its centre is a mean and needn't be a level. Weight in a distant band can pull a mark far out, and the centre too.", "Densities of states are of both spins, and are converged to about 5%, except beside narrow peaks and in dips. Those at the Fermi level are averaged over about 0.1 eV, so beside a steep edge they take in its tail.", "The rest of the states lies in shells that aren't named, such as most elements' outer s, or in no orbital, as between the atoms. Most metals' empty p shells aren't projected on, so their neighbours' counts and shares take in part of that weight.", "These states are calculated without spin–orbit coupling, which would split W 5d.", "The remaining notes are on the crystal's structure and ground state.", "r²SCAN puts the magnetic metals Cr, Fe and Co too low in energy beside many of their compounds, so one that has been made can seem unstable, most of all where that element is among its competing phases."], "structure": {"cell": {"a": 8.861, "c": 10.887}, "sites": [["W", "6c", 0, 0, 0.1271], ["W", "18h", 0.1649, 0.8351, 0.4578], ["W", "18h", 0.1652, 0.8348, 0.7076], ["Cr", "6c", 0, 0, 0.3756]], "relaxed_in": "r²SCAN", "starting_structure": "a calculated one from the Alexandria database"}, "values": {"filled_shells": {"W 5d": {"electrons_per_atom": 4.9, "centre_eV": -3.23, "lower_mark_eV": -5.5, "upper_mark_eV": -1.3}, "Cr 3d": {"electrons_per_atom": 5.1, "centre_eV": -2.25, "lower_mark_eV": -4.4, "upper_mark_eV": -0.9}}, "states_at_the_fermi_level_per_eV_per_atom": 0.42, "mean_states_per_eV_per_atom_in_ranges_from_the_fermi_level": {"−1.5 to 0 eV": 0.52, "−0.3 to 0 eV": 0.39, "0 to 0.3 eV": 0.55, "0 to 1.5 eV": 0.86}, "shares_at_the_fermi_level_percent": {"W 5d": 66, "Cr 3d": 21, "the rest": 13}, "states_at_the_fermi_level_per_eV_per_atom_of_its_element": {"W 5d": 0.32, "Cr 3d": 0.72}}, "ground_state": {"method": "r²SCAN", "program": "our DFT code", "energy_above_hull_meV_per_atom": 74, "magnetic_order": "none"}, "notes_on_the_results": {"notes": ["Within 1.5 eV of the Fermi level the density of states, per eV and atom and averaged over about 0.1 eV, is highest (1.15) at the lower end of that range. Within 1.5 eV of the Fermi level it is lowest (0.35) at −0.60 eV."]}, "run_times": {"this_property": ["Our DFT code, r²SCAN single point with density of states (16 atoms, 6×6×6 k-mesh, 11×11×11 k-mesh for the density of states): 74 s on 16 vCPUs (Intel Xeon)."]}}